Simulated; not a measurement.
{"conductor": "NiSi2 (fluorite)", "space_group": "Fm-3m (225)", "shape": "a free-standing (111) film with both faces ending in Si that, as cut, lies 0.78 Å above the next layer, of Ni", "atoms_in_the_bare_cut's_repeat": "Ni16Si32", "nominal_thickness_nm_at_r²SCAN's_lattice": 4.97, "series": ["The (111) films of NiSi2 (fluorite) with both faces ending in Si that, as cut, lies 0.78 Å above the next layer, of Ni"], "about": "The ballistic conductance counts the channels that are open along the current, with the atoms at rest. It's the most that this perfect periodic structure could pass, with ideal contacts, and isn't a resistivity: a real line conducts far less once it's longer than a mean free path, and roughness can scatter its surface's states most.", "method": "Plane-wave PAW DFT in VASP, in r²SCAN, PBEsol and RPBE, at 450 eV, with the datasets Si and Ni, about 15 Å of vacuum and no dipole correction. The structure is r²SCAN's, and in PBEsol and RPBE it's scaled evenly to that method's own bulk volume, without being relaxed again. The self-consistent run, which gives the work function, has a Gaussian smearing of 0.06 eV, and k-points that span 60 Å or more. In its fixed potential we took the bands and their slopes at 61 k-points in r²SCAN. Our own script then continued each level linearly across its cell of that mesh, found the chemical potential at 300 K, and averaged the number of open channels over the electrons' energies. The bulk's values are calculated likewise, along the same direction. The nominal thickness is that of a layer that holds the conductor's atoms at the bulk's mean volume for an atom. The excess energy is at 0 K, over as much of the bulk crystal as its atoms make. 1 fΩ m² is 10⁻¹⁵ Ω m², and one quantum is 77.5 µS.", "structure_found_by": "It's a flat cut through the crystal. It keeps r²SCAN's bulk lattice along its plane, in the shortest repeat. PBEsol relaxed all its atoms, both as cut and from a shaken start with no symmetry. The shaken one ended no lower, to within 13 meV, so r²SCAN then relaxed the other. Longer repeats and other packings weren't searched, so it needn't be the lowest form, and a real film might reconstruct or break up. r²SCAN's relaxation has 0.1 eV of smearing, and k-points that span 40 Å or more. With those it also tried a start with parallel moments and one with mixed signs. No moment of 0.1 μB stayed that lowers the cell by 3 meV, so the final runs start with no spin.", "tests": "Our sums gave free electrons' exact conductance within 1% in one, two and three dimensions, but they can miscount at a node or a small gap, usually upwards, unless the mesh there is very fine. Several metals' bulk conductances are within about 1% of those that a second code, our DFT code, gave by another method, and CoSi's and CuAl2's within 3%. A finer mesh moved most tested bulks' by at most about 1%. In seven films, of Cu, Ru, Mo, NiAl, MoP, CoSi and NbAs, a cutoff of 600 eV, 5 Å more vacuum, denser k-points or a finer mesh for the bands moved r²SCAN's conductance by at most 1.1%, its excess energy by 0.4% and its work function by 0.03 eV (0.7%). ", "lab_check": "The conductance hasn't been checked against measurements. The work functions missed our check, on 24 clean faces of ten elements, in films of 1.5 nm or more, against Derry, Kern and Worth's recommended values (as arXiv:1902.07811 quotes them). On average r²SCAN's were 0.28 eV (5.9%) off, PBEsol's 0.20 eV (4.2%) and RPBE's 0.41 eV (8.7%), mostly too low, where our mark was 5%. Their changes between faces were 38 to 43% off, against a mark of 35%, though about 89% had the right sign.", "results": {"r²SCAN": {"ballistic_conductance_along": {"[10-1]": {"in_quanta_of_2e2_over_h_per_nm_of_width": 30.2, "per_area_of_the_cross_section_per_fOhm_m2": 0.471, "the_bulk's_per_fOhm_m2": 0.551, "over_the_bulk's": 0.854, "quanta_with_the_chemical_potential_shifted_by_eV": {"-0.2": 27.0, "-0.1": 29.4, "+0.1": 31.4, "+0.2": 34.2}, "conductivity_over_the_bulk's_if_all_states_had_one_lifetime": 0.706}, "[1-21]": {"in_quanta_of_2e2_over_h_per_nm_of_width": 30.6, "per_area_of_the_cross_section_per_fOhm_m2": 0.477, "the_bulk's_per_fOhm_m2": 0.572, "over_the_bulk's": 0.834, "quanta_with_the_chemical_potential_shifted_by_eV": {"-0.2": 27.0, "-0.1": 29.5, "+0.1": 32.0, "+0.2": 35.1}, "conductivity_over_the_bulk's_if_all_states_had_one_lifetime": 0.706}}, "density_of_states_at_the_chemical_potential_per_eV_and_atom_of_the_conductor": 0.272, "the_bulk's_density_of_states": 0.272, "work_function_eV": 4.59, "excess_energy_eV_per_atom": 0.037, "excess_energy_per_nominal_surface_J_m2": 1.14}, "PBEsol": {"lengths_scaled_by": 1.0016, "ballistic_conductance_along": {"[10-1]": {"in_quanta_of_2e2_over_h_per_nm_of_width": 32.0, "per_area_of_the_cross_section_per_fOhm_m2": 0.497, "the_bulk's_per_fOhm_m2": 0.584, "over_the_bulk's": 0.852, "quanta_with_the_chemical_potential_shifted_by_eV": {"-0.2": 28.1, "-0.1": 30.3, "+0.1": 33.0, "+0.2": 35.4}, "conductivity_over_the_bulk's_if_all_states_had_one_lifetime": 0.657}, "[1-21]": {"in_quanta_of_2e2_over_h_per_nm_of_width": 32.1, "per_area_of_the_cross_section_per_fOhm_m2": 0.5, "the_bulk's_per_fOhm_m2": 0.608, "over_the_bulk's": 0.821, "quanta_with_the_chemical_potential_shifted_by_eV": {"-0.2": 28.1, "-0.1": 30.2, "+0.1": 33.5, "+0.2": 36.0}, "conductivity_over_the_bulk's_if_all_states_had_one_lifetime": 0.657}}, "density_of_states_at_the_chemical_potential_per_eV_and_atom_of_the_conductor": 0.296, "the_bulk's_density_of_states": 0.29, "work_function_eV": 4.59, "excess_energy_eV_per_atom": 0.04, "excess_energy_per_nominal_surface_J_m2": 1.23}, "RPBE": {"lengths_scaled_by": 1.0172, "ballistic_conductance_along": {"[10-1]": {"in_quanta_of_2e2_over_h_per_nm_of_width": 32.7, "per_area_of_the_cross_section_per_fOhm_m2": 0.501, "the_bulk's_per_fOhm_m2": 0.595, "over_the_bulk's": 0.841, "quanta_with_the_chemical_potential_shifted_by_eV": {"-0.2": 29.0, "-0.1": 32.1, "+0.1": 34.0, "+0.2": 35.5}, "conductivity_over_the_bulk's_if_all_states_had_one_lifetime": 0.661}, "[1-21]": {"in_quanta_of_2e2_over_h_per_nm_of_width": 33.0, "per_area_of_the_cross_section_per_fOhm_m2": 0.505, "the_bulk's_per_fOhm_m2": 0.62, "over_the_bulk's": 0.814, "quanta_with_the_chemical_potential_shifted_by_eV": {"-0.2": 29.1, "-0.1": 32.2, "+0.1": 34.5, "+0.2": 36.2}, "conductivity_over_the_bulk's_if_all_states_had_one_lifetime": 0.661}}, "density_of_states_at_the_chemical_potential_per_eV_and_atom_of_the_conductor": 0.305, "the_bulk's_density_of_states": 0.3, "work_function_eV": 4.5, "excess_energy_eV_per_atom": 0.03, "excess_energy_per_nominal_surface_J_m2": 0.89}}, "agreement_on_the_conductance_per_area": {"[10-1]": {"range_across_methods_as_percent_of_their_mean": 6, "it_is": "below the bulk's in every method"}, "[1-21]": {"range_across_methods_as_percent_of_their_mean": 6, "it_is": "below the bulk's in every method"}}, "inside_the_film": {"about": "In r²SCAN. The shares of the conductance along [10-1] weigh each state by its projections on the atoms' spheres, which favour d orbitals.", "layers": 48, "spacings_of_the_top_layers_in_the_bulk_and_here_A": [[0.777, 0.707], [0.777, 0.694], [1.554, 1.59]], "percent_of_the_conductance_by_layer_from_the_top": [["Si", 1.8], ["Ni", 4.2], ["Si", 0.7], ["Si", 0.9], ["Ni", 3.5], ["Si", 1.1], ["Si", 1.1], ["Ni", 4.3], ["Si", 1.2], ["Si", 1.2], ["Ni", 4.1], ["Si", 1.2], ["Si", 1.1], ["Ni", 3.9], ["Si", 1.1], ["Si", 1.1], ["Ni", 4.0], ["Si", 1.1], ["Si", 1.1], ["Ni", 4.0], ["Si", 1.1], ["Si", 1.1], ["Ni", 3.9], ["Si", 1.1], ["Si", 1.1], ["Ni", 3.9], ["Si", 1.1], ["Si", 1.1], ["Ni", 4.0], ["Si", 1.1], ["Si", 1.1], ["Ni", 4.0], ["Si", 1.1], ["Si", 1.1], ["Ni", 3.9], ["Si", 1.1], ["Si", 1.2], ["Ni", 4.1], ["Si", 1.2], ["Si", 1.2], ["Ni", 4.3], ["Si", 1.1], ["Si", 1.1], ["Ni", 3.5], ["Si", 0.9], ["Si", 0.7], ["Ni", 4.1], ["Si", 1.8]], "surface_states": {"about": "States with over three quarters of their weight within 5 Å of the outermost atoms. We haven't tested which of them are topological.", "percent_of_the_conductance": 9, "percent_of_the_atoms_that_lie_there": 25}}, "structure_in_r²SCAN": {"repeat_A": [[3.8064, 0.0, 0.0], [1.9032, 3.2965, 0.0]], "currents'_directions": {"[10-1]": [1.0, 0.0, 0.0], "[1-21]": [0.0, -1.0, 0.0]}, "atoms_A": [["Si", 3.806, 2.198, 7.616], ["Ni", 1.903, 1.099, 8.323], ["Si", 0.0, 0.0, 9.017], ["Si", 1.903, 1.099, 10.607], ["Ni", 0.0, 0.0, 11.386], ["Si", 3.806, 2.198, 12.165], ["Si", 0.0, 0.0, 13.715], ["Ni", 3.806, 2.198, 14.498], ["Si", 1.903, 1.099, 15.275], ["Si", 3.806, 2.198, 16.828], ["Ni", 1.903, 1.099, 17.611], ["Si", 0.0, 0.0, 18.382], ["Si", 1.903, 1.099, 19.941], ["Ni", 0.0, 0.0, 20.718], ["Si", 3.806, 2.198, 21.492], ["Si", 0.0, 0.0, 23.05], ["Ni", 3.806, 2.198, 23.824], ["Si", 1.903, 1.099, 24.603], ["Si", 3.806, 2.198, 26.159], ["Ni", 1.903, 1.099, 26.933], ["Si", 0.0, 0.0, 27.714], ["Si", 1.903, 1.099, 29.268], ["Ni", 0.0, 0.0, 30.044], ["Si", 3.806, 2.198, 30.823], ["Si", 0.0, 0.0, 32.377], ["Ni", 3.806, 2.198, 33.156], ["Si", 1.903, 1.099, 33.932], ["Si", 3.806, 2.198, 35.486], ["Ni", 1.903, 1.099, 36.267], ["Si", 0.0, 0.0, 37.041], ["Si", 1.903, 1.099, 38.597], ["Ni", 0.0, 0.0, 39.376], ["Si", 3.806, 2.198, 40.15], ["Si", 0.0, 0.0, 41.708], ["Ni", 3.806, 2.198, 42.482], ["Si", 1.903, 1.099, 43.259], ["Si", 3.806, 2.198, 44.818], ["Ni", 1.903, 1.099, 45.589], ["Si", 0.0, 0.0, 46.372], ["Si", 1.903, 1.099, 47.925], ["Ni", 0.0, 0.0, 48.702], ["Si", 3.806, 2.198, 49.485], ["Si", 0.0, 0.0, 51.035], ["Ni", 3.806, 2.198, 51.814], ["Si", 1.903, 1.099, 52.593], ["Si", 3.806, 2.198, 54.183], ["Ni", 1.903, 1.099, 54.877], ["Si", 0.0, 0.0, 55.584]]}, "run_times": ["r²SCAN relaxation of a bulk crystal, in VASP, 2 runs (3 atoms): 15 to 37 s each on 16 vCPUs (Intel Xeon).", "r²SCAN bands of a bulk crystal, in VASP (3 atoms): 272 s on 32 vCPUs (AMD EPYC).", "PBEsol relaxation of a bulk crystal, in VASP, 2 runs (3 atoms): 10 to 131 s each on 16 vCPUs (AMD EPYC, Intel Xeon).", "PBEsol bands of a bulk crystal, in VASP (3 atoms): 109 s on 32 vCPUs (AMD EPYC).", "RPBE relaxation of a bulk crystal, in VASP, 2 runs (3 atoms): 12 to 18 s each on 16 vCPUs (AMD EPYC).", "RPBE bands of a bulk crystal, in VASP (3 atoms): 127 s on 32 vCPUs (AMD EPYC).", "PBEsol relaxation of a film, in VASP, 2 runs (48 atoms): 702 to 4,278 s each on 32 vCPUs (AMD EPYC, Intel Xeon).", "r²SCAN relaxation of a film, in VASP (48 atoms): 3,488 s on 32 vCPUs (Intel Xeon).", "r²SCAN single point of a film, in VASP, 2 runs (48 atoms): 4,087 to 9,309 s each on 32 vCPUs (AMD EPYC, Intel Xeon).", "r²SCAN bands of a film, in VASP (48 atoms): 7,191 s on 32 vCPUs (AMD EPYC).", "r²SCAN single point of a bulk crystal, in VASP (3 atoms): 130 s on 16 vCPUs (AMD EPYC).", "PBEsol bands of a film, in VASP (48 atoms): 1,873 s on 32 vCPUs (Intel Xeon).", "PBEsol single point of a bulk crystal, in VASP (3 atoms): 58 s on 16 vCPUs (AMD EPYC).", "RPBE bands of a film, in VASP (48 atoms): 3,423 s on 32 vCPUs (AMD EPYC).", "RPBE single point of a bulk crystal, in VASP (3 atoms): 33 s on 16 vCPUs (Intel Xeon)."]}